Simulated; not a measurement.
{"formula": "LiU2O6", "space_group": "Pnn2", "property": "band gap", "method": {"name": "HSE06, without phonons or spin–orbit coupling", "program": "dft", "known_error": "We have no test on such magnets, and in our tests on four magnetic dioxides of actinides HSE06 missed the measured gap by 0.3 eV on average."}, "notes": ["The least direct gap is taken within one spin.", "Spin–orbit coupling, which is left out, splits a partly filled f shell, and may change this gap markedly.", "Coordinates of k are in the reciprocal axes of the conventional cell.", "The remaining notes are on the crystal's structure and ground state.", "The ground state's moments on uranium are the spins alone, without the orbital moments that spin–orbit coupling brings. The real moments on uranium, and their order, may be quite different, or they may vanish.", "r²SCAN+U can choose the wrong magnetic order, or give one to a crystal that really has none.", "With a U, an order of the f orbitals can distort a crystal far more than it really does."], "caution": "The crystal's structure or ground state is in some doubt; see the notes after the results.", "structure": {"cell": {"a": 5.111, "b": 5.41, "c": 9.305}, "sites": [["Li", "2a", 0, 0, 0], ["U", "2b", 0, 0.5, 0.1805], ["U", "2b", 0, 0.5, 0.8129], ["O", "4c", 0.1803, 0.3396, 0.0016], ["O", "4c", 0.2285, 0.8162, 0.1713], ["O", "4c", 0.2394, 0.827, 0.8222]], "relaxed_in": "r²SCAN+U (U = 1 eV on uranium)", "starting_structure": "a calculated one from the Alexandria database"}, "values": {"band_gap_eV": 2.95, "gap_type": "between opposite spins", "valence_top_at": "Γ", "conduction_bottom_at": "zone-boundary point k = (0.5, 0.5, 0.5)", "least_direct_gap_eV": 2.96, "least_direct_gap_at": "Γ", "band_gap_with_spin_orbit_eV": null, "sizes_of_the_largest_moments_within_atomic_spheres_μB": {"U": 0.89}}, "ground_state": {"method": "r²SCAN+U", "program": "dft", "energy_above_hull_meV_per_atom": 69, "band_gap_eV": 1.49, "band_gap_with_spin_orbit_eV": 1.18, "magnetic_order": "ferromagnetic", "kind_of_order_is_decided_in_this_method": false}, "notes_on_the_results": {"notes": ["The valence top is in the majority spin, and the conduction bottom in the other.", "HSE06 with spin–orbit coupling isn't set up here for magnets. The change that the coupling makes in r²SCAN+U would leave a gap of 2.64 eV, but what it does to this partly filled shell there needn't hold in HSE06.", "The remaining notes are on the crystal's structure and ground state.", "The crystal's relaxation began in space group Pnnm with 18 atoms in the primitive cell, and didn't keep that symmetry.", "The magnetic order is undecided, since the lowest states are too close to rank with confidence."]}, "run_times": {"this_property": ["HSE06 single point, 2 runs (18 atoms, 32 k-points, spin-polarised): 82 s to 2.7 min each on 16 vCPUs (AMD EPYC).", "PBEsol+U single point, 2 runs (18 atoms, 12 k-points, spin-polarised): 16 to 28 s each on 4 vCPUs (Intel Xeon 6975P-C).", "PBEsol+U search for the lowest filling of the orbitals (18 atoms, 12 k-points, spin-polarised, light settings): 3.2 min on 4 vCPUs (Intel Xeon).", "Together these used 81 vCPU-minutes."]}}